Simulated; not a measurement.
{"formula": "MgPt2Zn2", "space_group": "C2/m", "property": "relaxed structure and formation energy", "method": {"name": "r²SCAN", "program": "our DFT code", "known_error": "On alloys and other crystals with few anions or none in our tests, it missed measured formation enthalpies by 0.05 eV per atom and volumes by 1.5% on average. Its competing phases and elements may have used any of our builds. Put on one zero, their energies agreed within 0.13 meV per atom in nine of ten, but about one magnetic run in fifty ended in another state."}, "notes": ["A learned potential took the relaxation's first steps, and DFT finished it. No distortion of lower symmetry was looked for, except any that an order of spins or orbitals brings, so the crystal may be unstable against one.", "The values with spin–orbit coupling rest on a further run, with no atom moved. All the others leave it out. In our tests on six compounds, our DFT code and VASP differed by 0.01 eV per atom on average in the coupling's effect on the formation energy.", "The hull is built from a list of measured and predicted phases of these elements, in the same method. Most of those were relaxed by a learned potential and then loosely by DFT, which in a few left the potential's cell as it was.", "In our tests the cohesive energies of 22 transition metals missed by 0.4 eV per atom on average, and a compound carries its elements' errors in proportion.", "The states at the Fermi level are averaged over about 0.1 eV.", "The formation energy is relative to hcp Mg, fcc Pt and hcp Zn.", "Our list of phases has no other structure of this formula, so none was compared."], "structure": {"cell": {"a": 8.52, "b": 3.991, "c": 6.127, "beta": 134.63}, "sites": [["Mg", "2a", 0, 0, 0], ["Pt", "4i", 0.2148, 0, 0.7901], ["Zn", "4i", 0.4207, 0, 0.6131]], "relaxed_in": "r²SCAN", "before_relaxation": {"source": "a calculated one from the Alexandria database", "space_group": "C2/m", "cell": {"a": 8.669, "b": 4.03, "c": 6.153, "beta": 134.65}, "sites": [["Mg", "2a", 0, 0, 0], ["Pt", "4i", 0.2146, 0, 0.7904], ["Zn", "4i", 0.4197, 0, 0.6122]]}}, "values": {"formation_energy_eV_per_atom": -0.606, "energy_above_hull_meV_per_atom": 66, "cohesive_energy_eV_per_atom": 3.81, "band_gap_eV": 0.0, "states_at_fermi_level_per_eV_per_atom": 0.32, "unenhanced_sommerfeld_coefficient_mJ_per_K2_per_mol_of_atoms": 0.75, "density_g_per_cm3": 12.21, "volume_Å3_per_atom": 14.83, "magnetic_order": "none", "formation_energy_with_spin_orbit_eV_per_atom": -0.577, "band_gap_with_spin_orbit_eV": 0.0, "states_at_fermi_level_with_spin_orbit_per_eV_per_atom": 0.33, "dimensions_of_bonding": 3, "is_polar": false, "nearest_neighbours_Å": {"Zn–Zn": 2.53, "Pt–Zn": 2.63, "Mg–Pt": 2.67}, "neighbours": {"Mg": "6 Pt (4 at 2.67 and 2 at 2.88 Å) and 6 Zn (4 at 2.79 and 2 at 2.84 Å) [cuboctahedron]", "Pt": "6 Zn at 2.63 to 2.76 Å, 3 Mg (2 at 2.67 and 1 at 2.88 Å) and 3 Pt (1 at 2.78 and 2 at 2.96 Å) [cuboctahedron]", "Zn": "3 Zn (1 at 2.53 and 2 at 2.95 Å), 6 Pt at 2.63 to 2.76 Å and 3 Mg (2 at 2.79 and 1 at 2.84 Å) [cuboctahedron]"}, "shortest_distances_of_other_pairs_Å": {"Mg–Mg": 3.99}, "lowest_mixture_of_other_formulas": [{"formula": "PtZn2", "space_group": "Cmcm", "share_of_atoms": 0.6, "formation_energy_eV_per_atom": -0.512, "structure_is_from": "Alexandria"}, {"formula": "MgPt", "space_group": "P4/mmm", "share_of_atoms": 0.4, "formation_energy_eV_per_atom": -0.912, "structure_is_by_analogy": true}], "energy_above_that_mixture_meV_per_atom": 66}, "notes_on_the_results": {"notes": ["No lower state came from starting with parallel spins."]}, "run_times": {"relaxation_and_ground_state": ["The learned potential PET-MAD, first guess at the structure, which DFT may not use (5 atoms): 12 s on 4 vCPUs (AMD EPYC).", "Our DFT code, r²SCAN single point, 5 runs (5 atoms): from 12 s (486 k-points, light settings) to 27 s (1,152 k-points) on 4 vCPUs (Intel Xeon), summing to 82 s.", "Our DFT code, r²SCAN relaxation, 2 runs (5 atoms): 12 s (576 k-points, 9 steps) and 16 s (1,152 k-points, 5 steps) on 16 vCPUs (Intel Xeon).", "Our DFT code, r²SCAN single point with band energies (5 atoms, 640 k-points, bands at 807 k-points): 11 s on 16 vCPUs (Intel Xeon).", "Our DFT code, r²SCAN single point with density of states (5 atoms, 300 k-points, 2,400-point k-mesh for the density of states): 8 s on 16 vCPUs (Intel Xeon).", "Our DFT code, r²SCAN+SOC single point with density of states (5 atoms, 300 k-points, 2,400-point k-mesh for the density of states): 42 s on 16 vCPUs (Intel Xeon).", "Together these used 30 vCPU-minutes."]}}